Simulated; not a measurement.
{"series": "The resistivity of foreign atoms on the Al site of RhAl", "what_changes": "the foreign element", "about": "These values are gathered from the members' own records, and the series may have further members that aren't given here. A pair of members is compared in the methods that have both. The methods disagree on it if two put it in opposite orders, each by more than any stated margin, and it's otherwise too close to tell if one is within that margin. Signs are counted likewise. A percentage is null where the mean size is within the margin. Agreement between methods doesn't show that they're right.", "quantities": [{"quantity": "the added resistivity in the dilute limit, in µΩ·cm per at.%, as a mean over directions", "methods_and_checks": ["The cold residual resistivity of a lone relaxed defect, by plane-wave PAW DFT, with no spin–orbit coupling. This method passed its lab check on elemental metals. The main method differed from the measured residual resistivities of 67 solutes and vacancies, in 12 elemental metals, by 30% on average, where our limit for passing is 35%. The 6 vacancies were off by a factor of 1.6 on average (5 too high), and the 12 solutes in cobalt by a factor of 1.6 on average (11 too low). The worst was a magnetic solute, too low by a factor of 4.9 in r²SCAN, but within a quarter in three other functionals. The main method differed from 6 less certain values, among them Ru's only two, by a factor of 2.3 on average. We found no measurement for Rh, Ir or a compound."], "members": [{"member": "H bound to a vacancy on the Al site", "note": "The small cell's value is 18% higher, so the large one's may not have converged.", "r²SCAN": 3.78, "PBEsol": 3.57, "RPBE": 3.66, "LAK": 4.05}, {"member": "C bound to a vacancy on the Al site", "note": "It has a moment only in r²SCAN and RPBE, and r²SCAN tends to overstate metals' moments.", "r²SCAN": 15.0, "PBEsol": 31.8, "RPBE": 17.0}, {"member": "N beside a vacancy on the Al site", "note": "In r²SCAN it's only metastable, since the same atoms are 0.17 eV lower as a pair: N at a vacancy of Rh, near Rh on the Al site.", "r²SCAN": 37.7, "PBEsol": 37.5, "RPBE": 39.0, "LAK": 38.8}, {"member": "O beside a vacancy on the Al site", "note": "The small cell's value is 21% higher, so the large one's may not have converged. In r²SCAN it's only metastable, since the same atoms are 0.27 eV lower as a pair: O at a vacancy of Rh, near Rh on the Al site.", "r²SCAN": 37.7, "PBEsol": 35.1, "RPBE": 33.2, "LAK": 40.8}, {"member": "F", "note": "The small cell's value is 29% higher, so the large one's may not have converged.", "r²SCAN": 10.5, "PBEsol": 10.1, "RPBE": 9.78, "LAK": 11.0}, {"member": "Mg", "r²SCAN": 0.738, "PBEsol": 0.703, "RPBE": 0.713, "LAK": 0.763}, {"member": "Si", "r²SCAN": 1.48, "PBEsol": 1.43, "RPBE": 1.53, "LAK": 1.47}, {"member": "Cl", "note": "The small cell's value is 25% higher, so the large one's may not have converged.", "r²SCAN": 22.2, "PBEsol": 21.8, "RPBE": 19.7, "LAK": 21.7}, {"member": "Ti", "r²SCAN": 10.4, "PBEsol": 10.5, "RPBE": 10.7, "LAK": 10.3}, {"member": "Co", "note": "Its final runs have a smearing of 0.03 eV, in place of our usual 0.1, unless this note says otherwise. The functionals differ widely here. A magnetic defect's scattering depends on how near each puts its spin-split levels to the Fermi level, so the first one's value is no surer than the others'.", "r²SCAN": 6.65, "PBEsol": 10.9, "RPBE": 8.16}, {"member": "Ni", "note": "Its final runs have a smearing of 0.03 eV, in place of our usual 0.1, unless this note says otherwise. In r²SCAN it adds 26% less on 4×4×4 k-points, in another electronic state, than on the 5×5×5 that give its value, so it may not have converged with the mesh. It has a moment only in r²SCAN, and r²SCAN tends to overstate metals' moments.", "r²SCAN": 14.9, "PBEsol": 13.0, "RPBE": 12.7}, {"member": "Cu", "note": "The small cell's value is 26% higher, so the large one's may not have converged.", "r²SCAN": 3.59, "PBEsol": 3.53, "RPBE": 3.42, "LAK": 3.71}, {"member": "Ru", "note": "Its final runs have a smearing of 0.03 eV, in place of our usual 0.1, unless this note says otherwise. In RPBE its runs keep a smearing of 0.1 eV, since with 0.03 the run on the densest mesh didn't converge, or left the magnetic state that it began in, so the value may depend on the smearing, even by half or more. In r²SCAN it lies 0.7 eV above two separate defects, Ru on the Rh site and Rh on the Al site, so it's probably only metastable against parting into those. It has a moment only in r²SCAN and RPBE, and r²SCAN tends to overstate metals' moments.", "r²SCAN": 20.6, "PBEsol": 24.8, "RPBE": 33.9}, {"member": "W", "r²SCAN": 34.1, "PBEsol": 33.7, "RPBE": 33.8, "LAK": 35.4}], "agreement": {"margin": 0.1, "PBEsol against r²SCAN": {"on_each_member's_sign": {"agree": 14, "disagree": 0}, "on_each_pair's_order": {"agree": 82, "disagree": 5, "too_close_to_tell": 4}, "mean_difference": 1.36, "mean_absolute_difference_as_percent_of_the_mean_size": 14.4, "mean_absolute_difference_in_changes_between_members_as_percent_of_their_mean_size": 26.8}, "RPBE against r²SCAN": {"on_each_member's_sign": {"agree": 14, "disagree": 0}, "on_each_pair's_order": {"agree": 84, "disagree": 3, "too_close_to_tell": 4}, "mean_difference": 0.566, "mean_absolute_difference_as_percent_of_the_mean_size": 13.2, "mean_absolute_difference_in_changes_between_members_as_percent_of_their_mean_size": 24.2}, "LAK against r²SCAN": {"on_each_member's_sign": {"agree": 10, "disagree": 0}, "on_each_pair's_order": {"agree": 43, "disagree": 0, "too_close_to_tell": 2}, "mean_difference": 0.58, "mean_absolute_difference_as_percent_of_the_mean_size": 4.3, "mean_absolute_difference_in_changes_between_members_as_percent_of_their_mean_size": 6.2}}}]}